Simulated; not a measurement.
{"formula": "ScSbSe3", "space_group": "R3m", "property": "Seebeck coefficient against doping and temperature", "of": {"carriers": "electrons"}, "method": {"name": "Boltzmann equation at a constant relaxation time, on r²SCAN's bands with spin–orbit coupling and without rVV10", "program": "The DFT code and BoltzTraP2 26.3.1", "known_error": "In our tests on 18 doped crystals with gaps under 1 eV in r²SCAN, it missed 76 measured coefficients by 24 μV/K in the median, and nine in ten by under 100. Our checks add no k-points between the lines that a note describes, so a value can occasionally be off by several times what they show, above all where many bands cross near an edge, as in a supercell."}, "notes": ["Each mass is that of one parabolic band with as many electrons and the same conductivity or Seebeck coefficient. Those are of the electrons alone, and count the undoped crystal's own among them.", "The values without an axis are for grains of all orientations side by side.", "While one sign of carrier conducts, the coefficient depends on how the relaxation time changes with energy, and not on its length. The second set of values has scattering in proportion to the density of states, which in doped crystals missed measurements by more, nearly always falling short, and sometimes had the wrong sign.", "Doping only moves the Fermi level in the static crystal's bands, which is crude at 10²¹ per cm³. Phonon drag and polarons are left out, and whether the crystal can be so doped or so heated isn't calculated.", "The remaining notes are on the crystal's structure and ground state.", "Without spin–orbit coupling, a narrow gap in r²SCAN+rVV10 of a compound of Sb, Te, Hg or Tl can be too wide as well as too narrow.", "With spin–orbit coupling a gap in r²SCAN+rVV10 is usually too narrow, so it needn't be nearer the real one than the gap without."], "caution": "Some of these results are doubtful; see the notes after them.", "structure": {"cell": {"a": 3.935, "c": 28.501}, "sites": [["Sc", "3a", 0, 0, 0], ["Sb", "3a", 0, 0, 0.2031], ["Se", "3a", 0, 0, 0.38], ["Se", "3a", 0, 0, 0.6077], ["Se", "3a", 0, 0, 0.8157]], "relaxed_in": "r²SCAN+rVV10", "starting_structure": "a calculated one, made by putting other elements into a structure from the Materials Project or the Crystallography Open Database and relaxing it with the learned potential PET-OMat"}, "values": {"net_doping_per_cm3": [1e+18, 1e+19, 1e+20, 1e+21], "seebeck_coefficient_microvolt_per_K": {"300 K": [-444, -249, -97, -61], "600 K": [-557, -362, -192, -107], "900 K": [-343, -450, -272, -142]}, "seebeck_coefficient_with_scattering_by_density_of_states_microvolt_per_K": {"300 K": [-410, -212, -43, 8], "600 K": [-484, -288, -107, 3], "900 K": [-218, -342, -160, -23]}, "seebeck_coefficient_by_axis_microvolt_per_K": {"a": {"300 K": [-451, -256, -105, -53], "600 K": [-564, -368, -194, -99], "900 K": [-412, -450, -269, -137]}, "c": {"300 K": [-415, -217, -38, -101], "600 K": [-518, -325, -177, -149], "900 K": [-35, -447, -296, -169]}}, "conductivity_over_relaxation_time_1e18_per_ohm_m_s": {"300 K": [0.04, 0.4, 3.5, 28], "600 K": [0.035, 0.35, 3.2, 26], "900 K": [0.046, 0.3, 2.9, 23]}, "conductivity_over_relaxation_time_by_axis_1e18_per_ohm_m_s": {"a": {"300 K": [0.049, 0.49, 4.6, 35], "600 K": [0.045, 0.45, 4.3, 33], "900 K": [0.056, 0.39, 3.8, 30]}, "c": {"300 K": [0.023, 0.22, 1.2, 14], "600 K": [0.015, 0.14, 1.0, 12], "900 K": [0.025, 0.12, 1.1, 11]}}, "undoped_seebeck_coefficient_microvolt_per_K": {"600 K": 158, "900 K": 134}, "undoped_seebeck_coefficient_with_scattering_by_density_of_states_microvolt_per_K": {"600 K": 193, "900 K": 206}, "undoped_seebeck_coefficient_by_axis_microvolt_per_K": {"a": {"600 K": null, "900 K": 27}, "c": {"600 K": 558, "900 K": 400}}, "undoped_conductivity_over_relaxation_time_1e18_per_ohm_m_s": {"600 K": 0.0014, "900 K": 0.039}, "undoped_conductivity_over_relaxation_time_by_axis_1e18_per_ohm_m_s": {"a": {"600 K": 0.0015, "900 K": 0.041}, "c": {"600 K": 0.0013, "900 K": 0.033}}, "undoped_carriers_of_each_sign_per_cm3": {"600 K": 1.6e+16, "900 K": 4.9e+17}, "fermi_level_above_the_conduction_band_bottom_eV": {"300 K": [-0.08, -0.01, 0.09, 0.31], "600 K": [-0.21, -0.09, 0.06, 0.29], "900 K": [-0.36, -0.19, 0.0, 0.25]}, "conductivity_mass_in_electron_masses": {"300 K": [0.7, 0.71, 0.81, 1.0], "600 K": [0.81, 0.82, 0.88, 1.1], "900 K": [0.94, 0.94, 0.99, 1.2]}, "seebeck_mass_in_electron_masses": {"300 K": [0.68, 0.67, 0.75, 2.1], "600 K": [0.82, 0.84, 0.96, 1.9], "900 K": [1.1, 1.1, 1.3, 1.9]}, "highest_power_factor_over_relaxation_time_1e10_W_per_m_K2_s": {"300 K": 10, "600 K": 30, "900 K": 47}, "doping_at_that_power_factor_per_cm3": {"300 K": 1e+21, "600 K": 1e+21, "900 K": 1e+21}, "seebeck_coefficient_at_that_power_factor_microvolt_per_K": {"300 K": -61, "600 K": -107, "900 K": -142}, "with_a_coefficient_of_at_least_100_microvolt_per_K": {"highest_power_factor_over_relaxation_time_1e10_W_per_m_K2_s": {"300 K": 3.2}, "doping_at_that_power_factor_per_cm3": {"300 K": 9e+19}, "seebeck_coefficient_at_that_power_factor_microvolt_per_K": {"300 K": -102}}, "gap_of_these_bands_eV": 0.83}, "ground_state": {"method": "r²SCAN+rVV10", "program": "dft", "energy_above_hull_meV_per_atom": 41, "magnetic_order": "none"}, "notes_on_the_results": {"notes": ["The undoped crystal's own electrons and holes change the coefficient by 10 μV/K or more up to 10¹⁸ per cm³ at 900 K, and the second set's often at heavier doping and lower temperature too. Those values hang on the gap, and on giving electrons and holes the same relaxation time. r²SCAN usually makes a gap too narrow. HSE06 gives these bands a gap of 0.98 eV.", "The bands have a gap of 0.83 eV, against a gap of 1.11 eV without spin–orbit coupling.", "Within 0.3 eV of their bottom, the conduction bands have minima at a point near k = (0.04, 0, 1.48) (one valley, in one spin–orbit branch), at Γ (one valley, in one spin–orbit branch, 0.19 eV higher) and at the zone-boundary point k = (0, 0.5, 1) (3 valleys, 0.25 eV higher). Here k is in the reciprocal axes of the conventional cell. Valleys with a barrier of under 15 meV between them count as one. Where the coupling parts the spins, a valley that is named for a point may lie beside it. Where two bands cross, the interpolation can make the crossing look like a valley.", "The sums count the calculated bands' states within 1.2 eV of the band edges, with BoltzTraP2's limit on the Fermi function's argument (fd._FD_XMAX) set to 60. For the second set, our script finds the mean squared velocity at each energy in bins of 0.005 meV, on up to eight randomly shifted k-meshes.", "BoltzTraP2 interpolated the bands from 1,038 k-points that symmetry leaves distinct, and misses further points near the edges by about 1 meV. The crystal's lattice planes lie up to 9.5 Å apart, so each k-point near a band edge was put on a line of 16 across the zone, at right angles to those planes. As a check, the sums were repeated with lines of half as many, and with a Fourier series that is smoother from one line to the next, each time with other random shifts. That changes the given tables of Seebeck coefficients and conductivities by 4% or less, with a coefficient's size taken as at least 86 μV/K and at most 500. Any that it changes by over 5%, or doesn't give, is null, as is an axis's coefficient wherever its conductivity is. So is any mass or power factor that rests on one, or itself changes by over 10%, or whose best doping isn't settled.", "The undoped values hang on the gap, and the coefficient above all on the assumption that electrons and holes have the same relaxation time. At 600 K they hold only for a perfect crystal, since a real one's defects can outnumber so few carriers. At 300 K so few carriers cross the gap that they aren't given.", "The highest power factor is sought among the dopings of 10¹⁷ to 10²¹ per cm³ that give the coefficient the carriers' own sign, and leave the Fermi level within 0.5 eV of the gap. At 300, 600 and 900 K it is still rising at one of those limits. At 300 K its coefficient is under 100 μV/K in size, so the carriers' own conduction of heat would leave a poor thermoelectric.", "The remaining notes are on the crystal's structure and ground state.", "Another structure of this formula, one from Alexandria in space group P2_1/m, lies 14 meV per atom below the crystal."]}, "run_times": {"this_property": ["r²SCAN single point, 2 runs (5 atoms): 6 s (100 k-points) and 7 s (392 k-points) on 4 vCPUs (AMD EPYC).", "r²SCAN single point with band energies, 4 runs (5 atoms, 100 k-points): from 7 s (bands at 60 k-points) to 9 s (bands at 19 k-points) on 4 vCPUs (AMD EPYC), summing to 31 s.", "r²SCAN+SOC single point with band energies, 3 runs (5 atoms, 100 k-points): from 10 s (bands at 48 k-points) to 14 s (bands at 111 k-points) on 16 vCPUs (AMD EPYC), summing to 35 s.", "r²SCAN+SOC single point with band energies (5 atoms, 100 k-points, bands at 8 k-points): 10 s on 4 vCPUs (AMD EPYC).", "r²SCAN+SOC single point with band energies, 4 runs (5 atoms, 100 k-points): from 49 s to 4.0 min (both of those: bands at 211 k-points) on 4 vCPUs (Intel Xeon), summing to 11 min.", "BoltzTraP2, band interpolation and Boltzmann transport, 3 runs (5 atoms, 16 bands): from 67 s to 1.8 min (both of those: 1,038 irreducible k-points) on 4 vCPUs (AMD EPYC), summing to 4.4 min.", "BoltzTraP2, band interpolation and search for valleys (5 atoms, 16 bands, 202 irreducible k-points): 15 s on 4 vCPUs (AMD EPYC).", "Together these used 77 vCPU-minutes."]}}